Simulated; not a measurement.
{"material": "amorphous SiO₂/largely crystalline HfO₂ with an oxide layer of 75% Pm and 25% Eu", "family": "dipole layers between amorphous silica and largely crystalline hafnia", "design": {"dopant": "Eu", "codopant": "Pm", "share": 75}, "added_cations_1e14_per_cm2": {"Eu": 1.81, "Pm": 5.44}, "method": "Learned potentials made this structure. NEP89 quenched the two films, and PET-MAD relaxed them, and then, with every mass set to 25 u, melted the middle of the stack at 5000 K, held it at 3200 K for 4.5 ps, cooled it to 1400 K in 9 ps and then to 100 K, and relaxed it. r²SCAN in VASP at 420 eV (PAW, Γ point, dipole correction) then relaxed it for up to 12 steps, towards 0.12 eV/Å. Atoms tagged 0 stayed where the potentials put them, and those tagged 2 moved as one body. A threshold shift is the vacuum step of a blank, which is the same stack with a layer of HfO₂, less this stack's. The learned potential is poor for open 4f shells, so it melted Y in place of Eu, and only the DFT relaxation tells the two apart. There Eu is trivalent, with its 4f electrons held in the core, so their levels are left out of the gap. The learned potential is poor for open 4f shells, so it melted La in place of Pm, and only the DFT relaxation tells the two apart. There Pm is trivalent, with its 4f electrons held in the core, so their levels are left out of the gap. Our DFT code has no PAW file of Eu, Gd or Yb with 4f in the core, so VASP calculated these cells. The undoped ones are our DFT code's.", "check_against_measurements": "This method missed its check: for six elements, differences between mean shifts were 0.32 V off, where 0.25 was allowed and predicting no change gives 0.44. That supports a large change's direction, and not its size. The other quantities are unchecked. No measured shift was compared for Eu. No measured shift was compared for Pm.", "limits": "There is no silicon channel, gate metal or fixed charge, and the layer was put at the interface by hand. The potentials have no explicit long-range electrostatics. PET-MAD's energies favour large dipoles more than r²SCAN's do, so it probably exaggerates differences between layers. The slab's free faces can set its gap. The melt's height is fixed by an assumed volume for each oxide, which the added thickness mostly repeats.", "note": "This is one small glass. Its step scatters from glass to glass by 0.6 to 1.2 V, depending on the layer, so only the mean of many is a prediction. A state's shares are of its weight inside VASP's PAW spheres, and another division would give other shares.", "caution": "Some of these results are doubtful; see the notes after them.", "zero_of_the_shifts": "The blank only adds HfO₂ to HfO₂, which should shift nothing, yet its vacuum step lies 0.26 ± 0.05 V from that of the stack with no layer, for an unknown cause. So the zero of these shifts is unsure by about that much, and those from the blank were mostly more negative than the measured ones.", "threshold_shift_of_all_cells_V": {"mean": -0.5, "standard_error": 0.063, "cells": 128, "mean_from_the_stack_with_no_layer": -0.236}, "r2SCAN": {"vacuum_step_hafnia_less_silica_eV": -1.815, "slab_gap_eV": 4.199, "highest_filled_state_shares": {"O": 0.93, "Si": 0.0, "Hf": 0.01, "Eu": 0.03, "Pm": 0.03}, "lowest_empty_state_shares": {"O": 0.15, "Si": 0.0, "Hf": 0.84, "Eu": 0.0, "Pm": 0.0}, "threshold_shift_V": 0.525, "largest_force_left_eV_per_angstrom": 0.304, "dopants": {"Eu": {"effective_coordination_number": 4.41, "oxygen_bond_angstrom": 2.267, "share_of_its_oxygens_on_Si": 0.67, "share_of_its_oxygens_on_Hf": 0.33}, "Pm": {"effective_coordination_number": 5.24, "oxygen_bond_angstrom": 2.379, "share_of_its_oxygens_on_Si": 0.46, "share_of_its_oxygens_on_Hf": 0.58}}, "Si_O_Si_bridges": 38, "oxygens_on_one_Si": 20, "O_O_bonds": 0}, "structure_from_the_learned_potentials": {"cell_angstrom": [10.5, 10.5, 29.0], "elements": "O Si O Si O O O Si Si Si Si O O O O O O O Si O O O O O O O O Si Si O O O Si Si Si Si O O O O O Si O Si Si O O Si O O O Si Si Si O O Si O O O O O O O O O O Si Si O O Si O O O Hf Hf O O O O Hf Hf O O Hf O O O Hf Hf O Hf O O O O O O Hf Hf Hf O Hf Hf O O O O O O O O O Hf Hf Hf O O O O Hf Hf O O O Hf O O Hf O Hf Hf O Hf O O O O Hf O O O O O O Eu O O Pm Pm O O O O Eu Pm O O Pm O Pm Pm O", "tags": "00011100100010000111001100100010110000110000111000011111110011111011111012211122112222122111112111222211121111111112222122222211112121212212222211111111111111111111", "positions_angstrom": [[5.39, 8.342, 5.658], [2.246, 3.444, 5.742], [2.34, 6.485, 7.726], [5.902, 8.065, 11.963], [9.009, 5.268, 10.437], [9.154, 6.71, 17.801], [1.194, 2.421, 5.024], [0.856, 8.887, 6.24], [7.84, 4.309, 9.862], [4.861, 2.137, 6.356], [2.404, 6.354, 6.097], [0.125, 1.775, 7.349], [9.38, 9.437, 10.473], [1.341, 10.381, 5.803], [5.27, 7.155, 7.973], [6.27, 3.005, 6.368], [5.158, 4.375, 8.216], [3.376, 3.552, 10.07], [2.468, 2.29, 10.819], [5.864, 6.455, 12.375], [3.773, 2.955, 5.449], [7.704, 4.504, 8.252], [7.362, 8.709, 12.101], [5.084, 3.965, 12.72], [3.962, 6.274, 5.728], [1.108, 8.76, 7.838], [2.41, 7.557, 10.084], [6.443, 4.4, 7.221], [5.823, 9.786, 6.271], [7.312, 9.922, 5.683], [7.258, 0.254, 9.914], [1.628, 7.661, 5.502], [6.357, 4.859, 12.289], [6.991, 1.676, 10.568], [0.986, 2.712, 8.329], [5.941, 8.342, 8.829], [6.418, 5.698, 6.229], [5.719, 9.681, 7.9], [3.489, 1.254, 11.438], [9.784, 7.959, 12.64], [4.353, 1.982, 7.907], [0.433, 1.247, 5.846], [5.031, 0.62, 5.798], [8.786, 10.09, 6.235], [8.948, 9.22, 12.078], [5.384, 8.212, 10.382], [4.799, 8.678, 12.985], [1.553, 7.498, 8.739], [9.752, 8.802, 5.972], [9.444, 0.815, 5.383], [1.853, 4.984, 5.406], [1.711, 3.426, 13.569], [0.007, 5.318, 9.794], [4.995, 6.14, 16.759], [1.536, 2.91, 11.998], [2.975, 2.618, 14.193], [9.113, 7.207, 16.227], [5.676, 2.352, 9.969], [0.121, 3.906, 8.976], [8.699, 10.322, 7.851], [7.556, 8.274, 8.981], [6.511, 4.779, 10.638], [7.793, 4.446, 12.952], [0.137, 6.665, 8.939], [1.569, 1.819, 9.554], [2.088, 3.343, 7.341], [0.943, 5.411, 11.087], [8.319, 9.69, 9.286], [4.602, 3.099, 9.051], [8.198, 2.753, 10.274], [6.782, 1.57, 12.162], [5.295, 6.881, 6.371], [6.058, 9.32, 18.162], [7.798, 0.644, 23.972], [7.47, 9.394, 22.158], [2.067, 4.129, 18.628], [1.08, 9.448, 15.845], [0.99, 7.691, 20.25], [10.239, 0.649, 23.921], [4.941, 9.401, 21.962], [4.806, 0.356, 15.065], [0.44, 2.221, 16.316], [1.108, 4.144, 22.447], [2.547, 4.143, 23.974], [4.988, 7.649, 23.92], [8.944, 5.895, 23.547], [0.78, 4.227, 20.285], [7.798, 4.144, 23.976], [2.221, 2.394, 22.159], [1.966, 0.643, 18.656], [7.565, 7.997, 18.533], [1.811, 5.045, 13.496], [5.005, 5.894, 19.764], [0.259, 3.015, 14.344], [2.548, 0.644, 23.973], [8.891, 7.619, 20.093], [8.603, 9.896, 18.792], [2.259, 9.381, 14.297], [7.47, 2.396, 22.16], [3.692, 5.894, 23.548], [3.693, 9.393, 23.547], [6.358, 4.146, 22.449], [6.22, 6.293, 17.971], [10.076, 5.95, 19.708], [10.147, 9.238, 19.873], [2.22, 9.394, 22.159], [3.768, 4.265, 19.704], [3.235, 9.732, 19.168], [3.785, 7.494, 19.939], [2.082, 3.605, 16.674], [8.793, 4.53, 19.185], [6.214, 4.203, 20.323], [0.831, 2.397, 18.449], [10.084, 0.415, 15.797], [5.179, 2.535, 19.722], [1.107, 0.645, 22.448], [8.944, 2.395, 23.549], [10.239, 4.15, 23.918], [10.193, 2.402, 21.963], [5.006, 7.32, 15.695], [7.799, 7.644, 23.973], [1.108, 7.645, 22.445], [8.943, 9.394, 23.548], [2.548, 7.643, 23.971], [10.192, 9.404, 21.962], [10.191, 5.903, 21.962], [5.03, 9.334, 19.849], [1.201, 5.955, 18.387], [0.707, 0.514, 20.285], [2.375, 7.723, 18.501], [2.22, 5.893, 22.159], [4.092, 8.993, 14.889], [6.357, 7.645, 22.447], [5.886, 0.684, 20.32], [6.357, 0.644, 22.447], [6.27, 7.652, 20.267], [7.47, 5.894, 22.161], [10.239, 7.65, 23.918], [0.838, 9.311, 18.158], [3.693, 2.394, 23.549], [4.943, 2.4, 21.965], [4.988, 4.149, 23.92], [4.989, 0.646, 23.919], [4.941, 5.903, 21.964], [2.796, 8.536, 16.667], [9.138, 2.496, 17.188], [4.756, 1.74, 13.044], [7.998, 8.396, 16.45], [3.495, 1.991, 18.673], [7.603, 4.227, 16.858], [4.134, 2.456, 16.284], [3.734, 6.102, 17.824], [9.087, 0.098, 12.885], [7.345, 2.141, 15.134], [8.695, 5.899, 15.364], [8.556, 2.114, 13.409], [9.892, 5.877, 13.168], [6.184, 2.437, 17.995], [10.5, 7.774, 15.643], [9.384, 2.482, 19.729], [1.982, 0.82, 16.627], [7.696, 0.401, 16.635], [3.082, 5.941, 11.519], [5.282, 4.641, 16.213]]}, "structure_after_r2SCAN": {"cell_angstrom": [10.5, 10.5, 29.0], "elements": "O Si O Si O O O Si Si Si Si O O O O O O O Si O O O O O O O O Si Si O O O Si Si Si Si O O O O O Si O Si Si O O Si O O O Si Si Si O O Si O O O O O O O O O O Si Si O O Si O O O Hf Hf O O O O Hf Hf O O Hf O O O Hf Hf O Hf O O O O O O Hf Hf Hf O Hf Hf O O O O O O O O O Hf Hf Hf O O O O Hf Hf O O O Hf O O Hf O Hf Hf O Hf O O O O Hf O O O O O O Eu O O Pm Pm O O O O Eu Pm O O Pm O Pm Pm O", "tags": "00011100100010000111001100100010110000110000111000011111110011111011111012211122112222122111112111222211121111111112222122222211112121212212222211111111111111111111", "positions_angstrom": [[5.39, 8.342, 5.658], [2.246, 3.444, 5.742], [2.34, 6.485, 7.726], [5.948, 8.236, 11.919], [9.051, 5.315, 10.446], [9.447, 7.543, 17.518], [1.194, 2.421, 5.024], [0.856, 8.887, 6.24], [7.855, 4.392, 9.866], [4.861, 2.137, 6.356], [2.404, 6.354, 6.097], [0.125, 1.775, 7.349], [9.484, 9.378, 10.351], [1.341, 10.381, 5.803], [5.27, 7.155, 7.973], [6.27, 3.005, 6.368], [5.158, 4.375, 8.216], [3.41, 3.557, 10.051], [2.489, 2.285, 10.775], [5.626, 6.636, 12.313], [3.773, 2.955, 5.449], [7.704, 4.504, 8.252], [7.527, 8.548, 11.964], [5.17, 4.065, 12.693], [3.962, 6.274, 5.728], [1.108, 8.76, 7.838], [2.433, 7.586, 10.058], [6.443, 4.4, 7.221], [5.823, 9.786, 6.271], [7.312, 9.922, 5.683], [7.348, 0.28, 9.92], [1.628, 7.661, 5.502], [6.34, 5.101, 12.292], [7.109, 1.714, 10.56], [0.986, 2.712, 8.329], [5.941, 8.342, 8.829], [6.418, 5.698, 6.229], [5.719, 9.681, 7.9], [3.519, 1.254, 11.36], [9.998, 7.876, 12.462], [4.353, 1.982, 7.907], [0.433, 1.247, 5.846], [5.031, 0.62, 5.798], [8.786, 10.09, 6.235], [9.099, 9.088, 11.94], [5.381, 8.345, 10.362], [5.113, 9.196, 12.931], [1.553, 7.498, 8.739], [9.752, 8.802, 5.972], [9.444, 0.815, 5.383], [1.853, 4.984, 5.406], [1.888, 3.694, 13.386], [0.04, 5.324, 9.768], [5.138, 6.529, 16.453], [1.572, 2.962, 11.936], [3.048, 2.799, 14.064], [9.291, 7.799, 15.892], [5.738, 2.377, 10.012], [0.121, 3.906, 8.976], [8.699, 10.322, 7.851], [7.555, 8.262, 8.965], [6.548, 4.928, 10.645], [7.777, 4.933, 13.021], [0.138, 6.668, 8.91], [1.57, 1.812, 9.538], [2.088, 3.343, 7.341], [0.993, 5.394, 11.039], [8.346, 9.666, 9.262], [4.646, 3.08, 9.057], [8.254, 2.844, 10.26], [7.005, 1.616, 12.159], [5.295, 6.881, 6.371], [6.14, 9.855, 17.754], [7.905, 1.236, 23.549], [7.577, 9.986, 21.736], [2.256, 4.777, 18.238], [1.242, 10.072, 15.461], [1.096, 8.303, 19.844], [10.346, 1.241, 23.498], [5.048, 9.993, 21.54], [5.111, 0.79, 15.135], [0.59, 2.779, 16.061], [1.215, 4.736, 22.025], [2.654, 4.735, 23.551], [5.095, 8.241, 23.498], [9.051, 6.487, 23.125], [0.894, 4.853, 19.879], [7.905, 4.736, 23.553], [2.328, 2.986, 21.737], [2.106, 1.221, 18.346], [7.687, 8.525, 18.155], [2.166, 5.268, 13.25], [5.144, 6.434, 19.379], [0.365, 3.581, 14.131], [2.655, 1.236, 23.551], [8.983, 8.208, 19.769], [8.662, 10.446, 18.399], [2.569, 10.067, 14.045], [7.577, 2.988, 21.738], [3.8, 6.486, 23.126], [3.8, 9.985, 23.124], [6.465, 4.738, 22.026], [6.36, 6.794, 17.619], [10.19, 6.572, 19.286], [10.225, 9.824, 19.452], [2.327, 9.986, 21.736], [3.912, 4.792, 19.384], [3.346, 10.303, 18.837], [3.926, 8.053, 19.51], [2.245, 4.17, 16.33], [8.964, 5.178, 18.638], [6.36, 4.763, 19.912], [1.044, 3.02, 18.13], [10.295, 1.082, 15.192], [5.335, 3.091, 19.336], [1.214, 1.237, 22.025], [9.051, 2.987, 23.126], [10.346, 4.742, 23.495], [10.3, 2.994, 21.541], [5.076, 7.669, 15.359], [7.906, 8.236, 23.55], [1.215, 8.237, 22.023], [9.05, 9.986, 23.125], [2.655, 8.235, 23.549], [10.299, 9.996, 21.539], [10.298, 6.495, 21.539], [5.142, 9.884, 19.456], [1.348, 6.556, 18.001], [0.781, 1.106, 19.892], [2.473, 8.298, 18.157], [2.327, 6.485, 21.736], [4.296, 9.461, 14.786], [6.464, 8.237, 22.025], [5.997, 1.242, 19.922], [6.464, 1.236, 22.024], [6.38, 8.226, 19.869], [7.578, 6.486, 21.739], [10.346, 8.242, 23.496], [0.968, 9.948, 17.784], [3.8, 2.986, 23.127], [5.05, 2.992, 21.542], [5.095, 4.741, 23.498], [5.096, 1.238, 23.497], [5.048, 6.495, 21.541], [2.931, 9.066, 16.359], [9.295, 2.906, 16.952], [4.898, 1.791, 12.915], [8.044, 8.881, 16.07], [3.675, 2.537, 18.295], [7.738, 4.505, 16.242], [4.231, 2.943, 16.023], [3.86, 6.513, 17.509], [9.254, -0.051, 12.764], [7.577, 2.553, 14.93], [8.988, 6.341, 15.218], [8.99, 1.968, 13.344], [9.938, 5.85, 12.984], [6.347, 2.86, 17.597], [10.629, 8.466, 15.303], [9.632, 3.214, 19.3], [2.09, 1.382, 16.349], [7.517, 0.931, 16.527], [3.169, 5.921, 11.306], [5.431, 5.012, 15.94]]}, "notes_on_the_results": {"known_limit": "Where our DFT code holds a lanthanide's 4f shell in the core, it uses pslibrary's PAW files with an added f projector. That projector was set by agreement with VASP, so a repeat in VASP isn't wholly independent. "}, "run_times": ["melt and quench of 2 cells with the learned potential PET-MAD, 64 runs (164 atoms): 1,916 to 7,999 s each on 4 vCPUs (AMD EPYC, Intel Xeon).", "r²SCAN relaxation in VASP, 128 runs (164 atoms): 861 to 7,116 s each on 16 vCPUs (AMD EPYC, Intel Xeon).", "HSE06 single point in VASP, 4 runs (164 atoms): 1,146 to 2,007 s each on 16 vCPUs (AMD EPYC)."]}